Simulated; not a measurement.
{"formula": "PbO", "space_group": "Pbcm", "property": "point defect", "of": {"defect": "F on O's site"}, "method": {"name": "r²SCAN+rVV10 supercell at one k-point, searched from several starting structures in PBEsol, corrected for its size, and set against HSE06's band edges", "program": "VASP 6.6.1, with our DFT code for the band edges and the permittivity, and pydefect 0.10.1 for the correction", "known_error": "Twenty donors' levels were 0.15 eV from measured ones on average, but the seven deeper than 0.1 eV were 0.4 off and the worst 1.4; formation energies were 0.5 eV off for Schottky and Frenkel pairs, nearly all in halides, and a like calculation of neutral oxygen vacancies was 0.8 eV off."}, "notes": ["Charges from +1 to −1 were calculated, in a supercell of 64 atoms whose images lie 11.1 Å apart. There, at one mean-value k-point, away from Γ, VASP relaxed ten defect structures with PBEsol, and then, with r²SCAN+rVV10, the best at each charge that the defect held. A relaxation stops, often at its first step in the second functional, once it is predicted to gain under 4 meV more in the first or 8 meV in the second, and that gain is counted. One that runs out of steps may have up to 50 meV left. The size correction (after Kumagai and Oba) uses a static permittivity of 9 to over 200 by axis.", "The remaining notes are on the crystal's structure and ground state.", "The gap in r²SCAN+rVV10 is typically 20 to 30% too narrow, by our tests.", "With spin–orbit coupling a gap in r²SCAN+rVV10 is usually too narrow, so it needn't be nearer the real one than the gap without."], "caution": "Some of these results are doubtful; see the notes after them.", "values": {"host_band_gap_eV": 2.96, "stable_charges": [1, -1], "further_charges_may_be_stable": true, "transition_levels": [{"charges": "+1/-1", "above_valence_band_eV": 2.92, "below_conduction_band_eV": 0.04}], "formation_energy_with_fermi_level_at_valence_band_top_eV": {"+1": -1.8, "-1": 4.03}, "formation_energy_with_fermi_level_in_mid_gap_eV": -0.32, "growth_for_these_energies": {"favours_the_defect": "most", "chemical_potentials_from_elements_at_0_K_eV": {"F": -3.89, "O": -2.53}, "in_equilibrium_with": ["elemental Pb", "solid Pb₂OF₂ from the Materials Project"]}}, "structure": {"cell": {"a": 5.93, "b": 5.509, "c": 4.706}, "sites": [["Pb", "4d", 0.2298, 0.0109, 0.25], ["O", "4d", 0.1329, 0.407, 0.25]], "relaxed_in": "r²SCAN+rVV10", "starting_structure": "a measured one from the Crystallography Open Database"}, "ground_state": {"method": "r²SCAN+rVV10", "program": "our DFT code", "energy_above_hull_meV_per_atom": 0, "magnetic_order": "none"}, "notes_on_the_results": {"notes": ["Aligned by the mean electrostatic potential, HSE06's valence-band top lies 0.39 eV below r²SCAN+rVV10's, and its conduction-band bottom 0.15 eV above r²SCAN+rVV10's, whose gap is 2.42 eV with the supercell's settings. These values leave out spin–orbit coupling, which narrows the ground state's gap by 0.12 eV. Unless it is said below, a deep level stays put while those edges move, so its depth changes by that edge's shift.", "The level (+1/−1) takes more than one electron at once, but there the charge 0 lies 0.02 eV higher with its electron self-trapped (and its self-interaction taken out), so near that a negative U isn't shown.", "At a charge of +1, it has 4 Pb at 2.33 to 2.61 Å, where O had 4 Pb at 2.23 to 2.46 Å. At a charge of −1, it has 4 Pb at 2.39 to 2.83 Å, where O had 4 Pb at 2.23 to 2.46 Å (of which 2 Pb are now 3.27 to 3.33 Å away), and lies 1.8 Å off the site.", "These further numbers aren't settled. The distortion that traps the electron costs 0.85 eV, so that its light would peak at 2.08 eV.", "With the Fermi level at the valence-band top, the formation energy is 1.14 eV at a charge of 0. By these runs that charge is never stable.", "F₂ and O₂ are taken as no richer than at 1000 K and 1 bar, and all else is at 0 K. With the Fermi level less than 1.80 eV above the valence-band top its energy is below zero, so it would form until it had pushed the Fermi level back.", "The level (+1/−1) lies so near the conduction-band bottom that the charge −1 may not be stable. Only the nearest neighbours are listed, so longer bonds may be left out. In such a compound of Pb, HSE06's gap may be too wide as well as too narrow, and the levels' depths err with it. The edges' error also passes into the formation energies of charged states, and of those with a shallow or localised carrier."]}, "run_times": {"this_property": ["Our DFT code, r²SCAN single point, 2 runs (8 atoms): 4 s (240 k-points) and 5 s (72 k-points) on 4 vCPUs (AMD EPYC 9R45).", "Our DFT code, r²SCAN single point with band energies, 5 runs (8 atoms): from 4 s (72 k-points, bands at 15 k-points) to 12 s (72 k-points, bands at 49 k-points) on 4 vCPUs, summing to 36 s.", "Our DFT code, HSE06 single point with band energies (8 atoms, 64 k-points, bands at 5 k-points): 53 s on 16 vCPUs (AMD EPYC).", "Our DFT code, r²SCAN DFPT Γ-point phonons, permittivity and Born charges with their ground state (8 atoms, 96 k-points, further k-points of its own for the field's response): 20 s on 16 vCPUs (AMD EPYC).", "Our DFT code, r²SCAN DFPT Γ-point phonons with their ground state (8 atoms, 384 k-points): 33 s on 16 vCPUs (AMD EPYC).", "pydefect, finite-size charge corrections, 14 runs: 2 to 4 s each on 4 vCPUs (AMD EPYC), summing to 42 s.", "Its runs, timed or not, include those on the perfect crystal, and any on an element, but not those behind its hull of competing phases."]}}